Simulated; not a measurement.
{"series": "Layers of W*, on the faces of conductors", "what_changes": "the face", "about": "These values are gathered from the members' own records, and the series may have further members that aren't given here. A pair of members is compared in the methods that have both. The methods disagree on it if two put it in opposite orders, each by more than any stated margin, and it's otherwise too close to tell if one is within that margin. Signs are counted likewise. A percentage is null where the mean size is within the margin. Agreement between methods doesn't show that they're right.", "quantities": [{"quantity": "the rise in the mean energy of a copy from a lone one to 5 a nm², with the layer's energy taken as linear between the calculated counts, in eV", "methods_and_checks": ["Plane-wave PAW DFT. rev-vdW-DF2 made the structures and vibrations, from starts that learned potentials proposed, and r²SCAN+rVV10, optB88-vdW and RPBE are single points on those structures. optB88-vdW is close kin to rev-vdW-DF2, so their agreement shows little. RPBE has no dispersion, so it binds large fragments too weakly, to the slab and to each other. A star marks what is adsorbed. Energies are electronic, with no zero-point energy unless they say so. PET-MAD ran with D3 dispersion. Each layer is the lowest that was found with every copy whole and touching the slab, and with no atom of the slab over about 1.8 Å from its site. It has to repeat with the cell, so an order that doesn't fit is missed. Copies may not come within bonding distance, of about 1.25 single bonds, except by metal, Si or B atoms, or as bare P. Nothing here tests a layer against breaking up, or against a compound of the film. Against the 7 densest layers seen in vacuum on Ru and Rh, the mean absolute error was 0.10 of a layer (17% of the mean size) in rev-vdW-DF2, 0.14 (23%) in r²SCAN+rVV10, 0.10 (17%) in optB88-vdW and 0.08 (14%) in RPBE. Ours end where one more molecule binds by under 30 kT, partly at assumed temperatures, and Cl's and Br's were 56% and 31% too dense in rev-vdW-DF2, though slow sticking may limit the measured ones. Against 2 measured falls of binding with coverage on Ru, the mean absolute error was 0.18 eV (41% of the mean size) in rev-vdW-DF2, 0.15 (34%) in r²SCAN+rVV10, 0.18 (40%) in optB88-vdW and 0.07 (16%) in RPBE. So rev-vdW-DF2 met our pass mark (20% in the layers, and 0.2 eV and 50% in the falls). No measured case was of a large ligand, or on Mo or a compound."], "members": [{"member": "W(110)", "rev-vdW-DF2": -0.48, "r²SCAN+rVV10": -0.46, "optB88-vdW": -0.44, "RPBE": -0.4}, {"member": "tetragonal WSi₂(112)", "note": "It includes a rebuilding of the face, and so isn't only the copies' effect on each other.", "rev-vdW-DF2": -0.29, "r²SCAN+rVV10": -0.27, "optB88-vdW": -0.3, "RPBE": -0.23}], "agreement": {"margin": 0.03, "all methods but RPBE": {"on_each_member's_sign": {"agree": 2, "disagree": 0}, "on_each_pair's_order": {"agree": 1, "disagree": 0}}, "all methods": {"on_each_member's_sign": {"agree": 2, "disagree": 0}, "on_each_pair's_order": {"agree": 1, "disagree": 0}}, "r²SCAN+rVV10 against rev-vdW-DF2": {"on_each_member's_sign": {"agree": 2, "disagree": 0}, "on_each_pair's_order": {"agree": 1, "disagree": 0}, "mean_difference": 0.02, "mean_absolute_difference_as_percent_of_the_mean_size": 5.2, "mean_absolute_difference_in_changes_between_members_as_percent_of_their_mean_size": 0.0}, "optB88-vdW against rev-vdW-DF2": {"on_each_member's_sign": {"agree": 2, "disagree": 0}, "on_each_pair's_order": {"agree": 1, "disagree": 0}, "mean_difference": 0.015, "mean_absolute_difference_as_percent_of_the_mean_size": 6.5, "mean_absolute_difference_in_changes_between_members_as_percent_of_their_mean_size": 26.3}, "RPBE against rev-vdW-DF2": {"on_each_member's_sign": {"agree": 2, "disagree": 0}, "on_each_pair's_order": {"agree": 1, "disagree": 0}, "mean_difference": 0.07, "mean_absolute_difference_as_percent_of_the_mean_size": 18.2, "mean_absolute_difference_in_changes_between_members_as_percent_of_their_mean_size": 10.5}}}]}